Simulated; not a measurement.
{"formula": "CdBeTe2", "space_group": "I-42d", "property": "point defect", "of": {"defect": "Cd on Te's site"}, "method": {"name": "HSE06 supercell at one k-point, with the atoms held where r²SCAN+rVV10 left them after a search in PBEsol, and corrected for its size", "program": "VASP 6.6.1, with our DFT code for the band gap and the permittivities, and pydefect 0.10.1 for the correction"}, "notes": ["Charges from +2 to −4 were calculated, in a supercell of 48 atoms whose images lie 11.4 Å apart. There, at one mean-value k-point, away from Γ, VASP relaxed 22 defect structures with PBEsol, and then, with r²SCAN+rVV10, the best at each charge that the defect held. A relaxation stops, often at its first step in the second functional, once it is predicted to gain under 4 meV more in the first or 8 meV in the second, and that gain is counted. One that runs out of steps may have up to 50 meV left. The size correction (after Kumagai and Oba) uses a static permittivity of 9.6 to 10.0 by axis.", "Only the nearest neighbours are listed, so longer bonds may be left out.", "The remaining notes are on the crystal's structure and ground state.", "The gap in r²SCAN+rVV10 is typically 20 to 30% too narrow, by our tests.", "With spin–orbit coupling a gap in r²SCAN+rVV10 is usually too narrow, so it needn't be nearer the real one than the gap without."], "caution": "Some of these results are doubtful; see the notes after them.", "structure": {"cell": {"a": 6.141, "c": 11.774}, "sites": [["Cd", "4a", 0, 0, 0], ["Be", "4b", 0, 0, 0.5], ["Te", "8d", 0.3002, 0.25, 0.125]], "relaxed_in": "r²SCAN+rVV10", "starting_structure": "a calculated one from the Alexandria database"}, "values": {"host_band_gap_eV": 2.73, "stable_charges": [2, 1, 0, -1, -2], "transition_levels": [{"charges": "+2/+1", "above_valence_band_eV": 1.09, "below_conduction_band_eV": 1.64}, {"charges": "+1/0", "above_valence_band_eV": 1.19, "below_conduction_band_eV": 1.54}, {"charges": "0/-1", "above_valence_band_eV": 1.8, "below_conduction_band_eV": 0.93}, {"charges": "-1/-2", "above_valence_band_eV": 2.37, "below_conduction_band_eV": 0.36}]}, "ground_state": {"method": "r²SCAN+rVV10", "program": "our DFT code", "energy_above_hull_meV_per_atom": 18, "magnetic_order": "none"}, "notes_on_the_results": {"notes": ["VASP then ran HSE06 on six of the defect's structures and on the perfect cell, with the atoms held. Those are the states that were stable in r²SCAN or might become so, and the hybrid hasn't tested any other charge. The valence-band top is the perfect cell's highest level, moved by r²SCAN's step from its k-point to the true top, and the gap of 2.7 eV is HSE06's by our DFT code. These values leave out spin–orbit coupling, which narrows the ground state's gap by 0.26 eV.", "As the Fermi level rises through the gap, the defect's charge goes from +2 to +1, then 0, then −1, then −2. (+2/+1) lies 1.09 eV above the valence-band top and 1.64 eV below the conduction-band bottom. (+1/0) lies 1.19 eV above the valence-band top and 1.54 eV below the conduction-band bottom. (0/−1) lies 1.80 eV above the valence-band top and 0.93 eV below the conduction-band bottom. (−1/−2) lies 2.37 eV above the valence-band top and 0.36 eV below the conduction-band bottom.", "Counting from the valence-band top, the study from r²SCAN+rVV10's energies, in the same gap, has (+2/+1) at 0.90 eV; (+1/0) at 1.11 eV; (0/−1) at 1.72 eV; (−1/−2) at 2.35 eV.", "At a charge of −2, it has 2 Be at 2.30 to 2.59 Å and 2 Cd at 2.69 to 2.77 Å, where Te had 2 Be at 2.46 Å and 2 Cd at 2.81 Å, and lies 0.8 Å off the site, and one Cd atom has moved 1.6 Å off its site. At a charge of −1, with one unpaired electron and 72% of the atoms' spin on two Be and one Cd, it has 2 Be at 2.39 to 2.44 Å and 2 Cd at 2.92 Å, where Te had 2 Be at 2.46 Å and 2 Cd at 2.81 Å, and lies 0.6 Å off the site, and 2 Cd atoms have moved 0.7 to 0.8 Å off their sites. At a charge of 0, it has 2 Be at 2.42 to 2.73 Å and 2 Cd at 2.89 to 2.94 Å, where Te had 2 Be at 2.46 Å and 2 Cd at 2.81 Å, and lies 0.6 Å off the site, and 2 Cd atoms have moved 0.6 to 0.8 Å off their sites. At a charge of +1, with one unpaired electron and 51% of the atoms' spin on two Cd and one Be, it has 2 Be at 2.55 to 2.83 Å and 2 Cd at 2.92 Å, where Te had 2 Be at 2.46 Å and 2 Cd at 2.81 Å, and lies 0.5 Å off the site. At a charge of +2, it has 2 Be at 2.83 to 2.90 Å and 2 Cd at 3.11 to 3.15 Å, where Te had 2 Be at 2.46 Å and 2 Cd at 2.81 Å.", "The charge +1 is stable by only 0.05 eV, which is within this method's error, so it may not be stable at all. HSE06 often makes so wide a gap too narrow, by a few tenths of an eV or, in the widest, by over 2 eV, so levels may lie further from one edge or both than is given, and one just inside the true gap may be missed."], "on_the_method": {"known_error": "This sort of defect wasn't checked systematically, but donors' levels deeper than 0.1 eV were 0.3 eV from measured ones on average, and anion vacancies' 0.5 eV."}}, "run_times": {"this_property": ["Our DFT code, r²SCAN single point, 2 runs (8 atoms): 7 s (75 k-points) and 13 s (200 k-points) on 4 vCPUs (AMD EPYC).", "Our DFT code, r²SCAN single point with band energies, 3 runs (8 atoms, 75 k-points): from 10 s (bands at 9 k-points) to 19 s (bands at 49 k-points) on 4 vCPUs (AMD EPYC), summing to 39 s.", "Our DFT code, HSE06 single point with band energies (8 atoms, 75 k-points, bands at 3 k-points): 84 s on 16 vCPUs (AMD EPYC).", "Our DFT code, r²SCAN single point with band energies (8 atoms, 5×5×5 k-mesh, bands at 4 k-points): 8 s on 4 vCPUs (AMD EPYC).", "Our DFT code, r²SCAN DFPT Γ-point phonons, permittivity and Born charges with their ground state (8 atoms, 75 k-points, further k-points of its own for the field's response): 38 s on 16 vCPUs (AMD EPYC).", "pydefect, finite-size charge corrections, 34 runs: 2 to 3 s each on 4 vCPUs (Intel Xeon), summing to 74 s.", "Its runs, timed or not, include those on the perfect crystal, and the semilocal search for the defect's structures."]}}